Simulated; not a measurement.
{"series": "Knocking O, kicked with any ligands of its own, off bixbyite In₂O₃, along the normal", "what_changes": "the face and its ending, and with them the slab", "about": "These values are gathered from the members' own records, and the series may have further members that aren't given here. A pair of members is compared in the methods that have both. The methods disagree on it if two put it in opposite orders, each by more than any stated margin, and it's otherwise too close to tell if one is within that margin. Signs are counted likewise. A percentage is null where the mean size is within the margin. Agreement between methods doesn't show that they're right.", "quantities": [{"quantity": "the least kick that takes it off, in eV", "methods_and_checks": ["Molecular dynamics in r²SCAN in VASP, on few k-points, with each threshold found to within 3%. Where surfaces are compared, each has one site, chosen for its few bonds to the host, and beside a foreign atom if any is. It needn't be the easiest site. A group's atoms all get the same velocity, and the threshold for a recoil of just one of them could be quite different. A sample was searched again in other functionals. Three thresholds in r²SCAN were checked against electron-beam damage. A threshold's largest part is the energy to free an atom, which was checked by 24 elements' cohesive energies, without zero-point or spin–orbit terms. In r²SCAN those are a mean of 0.36 eV (6%) off, and the differences between elements 0.51 eV (25%), of which 94% have the right sign. The three thresholds meet the marks that were set beforehand, and those differences miss theirs, of 20%. Neither check has a surface of this sort, so it's unchecked."], "members": [{"member": "bare bixbyite In₂O₃(111): O from atom 117, with 3 bonds to In", "note": "Its own record lists doubts.", "r²SCAN": 6.38}, {"member": "fluorinated bixbyite In₂O₃(111), with 10.1 F per nm²: O from atom 114, with 3 bonds to In", "r²SCAN": 7.01}, {"member": "fluorinated bixbyite In₂O₃(111), with 3.4 bridging F per nm²: O from atom 117, with 3 bonds to In", "r²SCAN": 6.78}]}, {"quantity": "the frozen removal energy, in eV", "methods_and_checks": ["In VASP, on few k-points. The energy to take the kicked atoms far away with every atom frozen, theirs and the slab's, as single points on the r²SCAN structure. The slab and the free atoms are each neutral, and each the lowest that a few starting spins led to. The other methods start from r²SCAN's electronic states, and only rVV10 has long-range dispersion. Nothing relaxes, so it's more than a desorption energy. It can't be measured."], "members": [{"member": "bare bixbyite In₂O₃(111): O from atom 117, with 3 bonds to In", "note": "Its own record lists doubts.", "r²SCAN": 5.96, "r²SCAN+rVV10": 6.03, "PBEsol": 6.04, "RPBE": 5.28, "HSE06": 5.8}, {"member": "fluorinated bixbyite In₂O₃(111), with 10.1 F per nm²: O from atom 114, with 3 bonds to In", "r²SCAN": 6.49, "r²SCAN+rVV10": 6.57, "PBEsol": 6.63, "RPBE": 5.79, "HSE06": 6.27}, {"member": "fluorinated bixbyite In₂O₃(111), with 3.4 bridging F per nm²: O from atom 117, with 3 bonds to In", "r²SCAN": 6.26, "r²SCAN+rVV10": 6.33, "PBEsol": 6.35, "RPBE": 5.55, "HSE06": 6.05}], "agreement": {"margin": 0.1, "all methods": {"on_each_member's_sign": {"agree": 3, "disagree": 0}, "on_each_pair's_order": {"agree": 3, "disagree": 0}}, "r²SCAN+rVV10 against r²SCAN": {"on_each_member's_sign": {"agree": 3, "disagree": 0}, "on_each_pair's_order": {"agree": 3, "disagree": 0}, "mean_difference": 0.0733, "mean_absolute_difference_as_percent_of_the_mean_size": 1.2, "mean_absolute_difference_in_changes_between_members_as_percent_of_their_mean_size": 1.9}, "PBEsol against r²SCAN": {"on_each_member's_sign": {"agree": 3, "disagree": 0}, "on_each_pair's_order": {"agree": 3, "disagree": 0}, "mean_difference": 0.103, "mean_absolute_difference_as_percent_of_the_mean_size": 1.7, "mean_absolute_difference_in_changes_between_members_as_percent_of_their_mean_size": 11.3}, "RPBE against r²SCAN": {"on_each_member's_sign": {"agree": 3, "disagree": 0}, "on_each_pair's_order": {"agree": 3, "disagree": 0}, "mean_difference": -0.697, "mean_absolute_difference_as_percent_of_the_mean_size": 11.2, "mean_absolute_difference_in_changes_between_members_as_percent_of_their_mean_size": 5.7}, "HSE06 against r²SCAN": {"on_each_member's_sign": {"agree": 3, "disagree": 0}, "on_each_pair's_order": {"agree": 3, "disagree": 0}, "mean_difference": -0.197, "mean_absolute_difference_as_percent_of_the_mean_size": 3.2, "mean_absolute_difference_in_changes_between_members_as_percent_of_their_mean_size": 11.3}}}]}